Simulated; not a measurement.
{"formula": "SrRh2P2", "space_group": "P3_221", "property": "orbital make-up of the electronic states", "method": {"name": "r²SCAN, with Löwdin's projections of the states", "program": "our DFT code", "known_error": "In our tests on 61 crystals, our DFT code and VASP agreed within 0.05 eV on a centre and 1 point on a share nine times in ten, but another choice of orbitals often changes a share by 10 to 60% of itself, and typically moves a centre by 0.1 eV, or by 0.3 for an early metal's d and 0.7 for a metal's p."}, "notes": ["Our DFT code projects the states on free atoms' orbitals, made orthogonal by Löwdin's method, and our own script averages over energy, so counts and shares are approximate.", "A shell's centre is the mean energy of the middle 80% of its filled states, over all its element's atoms, and its marks are the means around their 10% and 90% points. Its count includes its share of the bonds, so a formally empty shell has one too.", "Energies are from the valence-band top, and states are counted down to −12 eV, or −17 for P 3p. A shell may have gaps between its marks, so its centre is a mean and needn't be a level. Weight in a distant band can pull a mark far out, and the centre too.", "The shares of the highest filled and the lowest empty state are means over any states that are degenerate with them. Those within 0.3 eV can differ, since a flatter band nearby can outweigh that state.", "The rest of the states lies in shells that aren't named, such as most elements' outer s, or in no orbital, as between the atoms. Most metals' empty p shells aren't projected on, so their neighbours' counts and shares take in part of that weight.", "The empty d shell of Sr is projected on for the shares, and not for the counts.", "The d shell of Sr is wide enough to take in part of the neighbours' states, so its weight in the filled states can be too high."], "caution": "The crystal's structure or ground state is in some doubt; see the notes after the results.", "values": {"filled_shells": {"Rh 4d": {"electrons_per_atom": 8.4, "centre_eV": -3.27, "lower_mark_eV": -5.7, "upper_mark_eV": -1.4}, "P 3p": {"electrons_per_atom": 3.7, "centre_eV": -4.16, "lower_mark_eV": -6.1, "upper_mark_eV": -1.0}}, "shares_within_0.3_eV_of_the_valence_band_top_percent": {"Rh 4d": 42, "P 3p": 33, "Sr 4d": 16, "the rest": 9}, "shares_within_0.3_eV_of_the_conduction_band_bottom_percent": {"Rh 4d": 48, "P 3p": 32, "Sr 4d": 11, "the rest": 9}, "shares_of_the_highest_filled_state_percent": {"Rh 4d": 41, "P 3p": 33, "Sr 4d": 19, "the rest": 8}, "shares_of_the_lowest_empty_state_percent": {"Rh 4d": 65, "P 3p": 12, "Sr 4d": 9, "the rest": 14}}, "structure": {"cell": {"a": 6.732, "c": 7.057}, "sites": [["Sr", "3a", 0.4005, 0, "2/3"], ["Rh", "3a", 0.8722, 0, "2/3"], ["Rh", "3b", 0.4838, 0, "1/6"], ["P", "6c", 0.1195, 0.7817, 0.0415]], "relaxed_in": "r²SCAN", "starting_structure": "a calculated one from the Open Quantum Materials Database"}, "ground_state": {"method": "r²SCAN", "program": "our DFT code", "energy_above_hull_meV_per_atom": 0, "magnetic_order": "none"}, "notes_on_the_results": {"notes": ["The remaining notes are on the crystal's structure and ground state.", "An estimate puts this formula's other structure higher. It rests on a stored DFT result in ABINIT's r²SCAN, shifted by a fit to the scale of our DFT code's r²SCAN. Only the shift depends on a structure that a learned potential relaxed.", "In r²SCAN, a gap as narrow as this crystal's is often half the real one, or less."]}, "run_times": {"this_property": ["Our DFT code, r²SCAN single point with density of states, 2 runs (15 atoms, 100 k-points, 800-point k-mesh for the density of states): 24 to 72 s each on 16 vCPUs.", "Of these, the runs added for the analysis of the shells (methods run: r²SCAN) used 19 vCPU-minutes.", "Of these, the runs added for the analysis of the band edges (methods run: r²SCAN) used 6.4 vCPU-minutes.", "A calculation may also rest on runs that weren't added for it."]}}